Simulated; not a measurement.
{"formula": "Rb3Ca2F7", "space_group": "I4/mmm", "property": "relaxed structure and formation energy", "method": {"name": "r²SCAN", "program": "dft", "known_error": "On oxides and halides in our tests, it missed measured formation enthalpies by 0.07 eV per atom and volumes by 1% on average. Its competing phases and elements may have used any of our builds. Put on one zero, their energies agreed within 0.13 meV per atom in nine of ten, but about one magnetic run in fifty ended in another state."}, "notes": ["A learned potential took the relaxation's first steps, and DFT finished it. No distortion of lower symmetry was looked for, except any that an order of spins or orbitals brings, so the crystal may be unstable against one.", "The hull is built from a list of measured and predicted phases of these elements, in the same method. Most of those were relaxed by a learned potential and then loosely by DFT, which in a few left the potential's cell as it was.", "A label such as Rb1 counts that element's sites, in the structure's order.", "The formation energy is relative to bcc Rb, fcc Ca and F₂ molecules.", "Our list of phases has no other structure of this formula, so none was compared.", "The gap of a halide in r²SCAN is typically 25 to 35% too narrow, by our tests."], "structure": {"cell": {"a": 4.437, "c": 22.869}, "sites": [["Rb", "2a", 0, 0, 0], ["Rb", "4e", 0, 0, 0.186], ["Ca", "4e", 0, 0, 0.4021], ["F", "2b", 0, 0, 0.5], ["F", "4e", 0, 0, 0.3048], ["F", "8g", 0, 0.5, 0.0963]], "relaxed_in": "r²SCAN", "before_relaxation": {"source": "a calculated one, made by putting other elements into a structure from the Materials Project or the Crystallography Open Database and relaxing it with the learned potential PET-OMat", "space_group": "I4/mmm", "cell": {"a": 4.501, "c": 23.271}, "sites": [["Rb", "2a", 0, 0, 0], ["Rb", "4e", 0, 0, 0.187], ["Ca", "4e", 0, 0, 0.4022], ["F", "2b", 0, 0, 0.5], ["F", "4e", 0, 0, 0.3051], ["F", "8g", 0, 0.5, 0.0966]]}}, "values": {"formation_energy_eV_per_atom": -3.576, "energy_above_hull_meV_per_atom": 4, "cohesive_energy_eV_per_atom": 4.62, "band_gap_eV": 6.96, "gap_is_direct": false, "least_direct_gap_eV": 7.02, "density_g_per_cm3": 3.46, "volume_Å3_per_atom": 18.76, "magnetic_order": "none", "dimensions_of_bonding": 3, "is_polar": false, "nearest_neighbours_Å": {"Ca–F": 2.22, "Rb–F": 2.72}, "neighbours": {"Rb1": "12 F (8 at 3.13 and 4 at 3.14 Å) [RbF₁₂ cuboctahedron]", "Rb2": "9 F (1 at 2.72, 4 at 3.02 and 4 at 3.14 Å)", "Ca": "6 F (4 at 2.22, 1 at 2.23 and 1 at 2.24 Å) [CaF₆ octahedron]", "F1": "2 Ca at 2.24 Å (180° apart) and 4 Rb at 3.14 Å", "F2": "1 Ca at 2.23 Å and 5 Rb (1 at 2.72 and 4 at 3.14 Å)", "F3": "2 Ca at 2.22 Å (178° apart) and 4 Rb (2 at 3.02 and 2 at 3.13 Å)"}, "shortest_distances_of_other_pairs_Å": {"Rb–Ca": 3.73}, "lowest_mixture_of_other_formulas": [{"formula": "RbCaF3", "space_group": "Pnma", "share_of_atoms": 0.833, "formation_energy_eV_per_atom": -3.722, "structure_is_by_analogy": true}, {"formula": "RbF", "space_group": "Fm-3m", "share_of_atoms": 0.167, "formation_energy_eV_per_atom": -2.87, "structure_is_from": "the Materials Project"}], "energy_above_that_mixture_meV_per_atom": 4}, "notes_on_the_results": {"notes": ["Through its 6 F, Ca shares corners with 5 Ca (Ca–F–Ca 178 to 180°). That count leaves out Rb.", "The relaxed crystal is itself among the listed phases, one from Alexandria.", "No moments survive from a start with parallel spins.", "The band gap is indirect, from the zone-boundary point k = (0.5, 0.5, 0) to Γ. The least direct gap lies at Γ. Here k is in the reciprocal axes of the conventional cell."]}, "run_times": {"relaxation_and_ground_state": ["r²SCAN single point, 2 runs (12 atoms): 6 s (49 k-points, spin-polarised) and 6 s (243 k-points) on 4 vCPUs (AMD EPYC).", "r²SCAN relaxation (12 atoms, 49 k-points, 3 steps): 5 s on 4 vCPUs (AMD EPYC 9R45).", "r²SCAN single point with band energies, 2 runs (12 atoms, 49 k-points): 4 s (bands at 8 k-points) and 8 s (bands at 47 k-points) on 4 vCPUs.", "Together these used 1.9 vCPU-minutes."]}}